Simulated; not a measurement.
{"material": "amorphous Si₀.₈Ge₀.₂O₂ on GaN", "family": "amorphous insulators on GaN and silicon carbide", "design": {"channel": "GaN", "host": "Si", "guest": "Ge", "share": 0.2, "nitrogen": 0}, "what": "one periodic stack of amorphous Si₀.₈Ge₀.₂O₂ and GaN(0001), with two interfaces", "formula": "Ga120Ge8H18N120O89Si32", "method": "Quenched from the melt with the learned potential PET-MAD, and partly relaxed in r²SCAN with the channel's inner planes held. The barriers use this stack's line-up, HSE06 edges for the channel, and dielectric-dependent PBE0 edges for the vibrating glass. The channel is two mirrored halves, whose backs are capped with hydrogen and face each other across a gap.", "check_against_measurements": {"summary": "Barriers for holes were compared with 18 photoemission values from three groups, mostly of simple oxides on GaN. A change of insulator within one group's values was 0.63 eV off, against 1.03 eV for predicting no change, but among the metal oxides alone it was hardly better than predicting no change. Barriers for electrons failed the same check (1.6 eV off, no better than no change), and oxynitrides, the interface's own dipole and the other properties are unchecked.", "properties": {"barrier for holes": {"bar": "missed, with an error in a change of 0.63 eV, where 0.5 was allowed and predicting no change gives 1.03", "least_change_taken_as_resolved": "0.65 eV"}}, "failed": {"barrier for electrons": "an error in a change of 1.63 eV, against a bar of 0.50 and 1.60 for predicting no change"}}, "known_limit": "Against 12 measured cases on GaN and SiC, ten of this method's conduction edges were within about 0.8 eV, as often high as low. MgO's was about 3 eV too low, and that of an oxide of Al and Ti 1.5 eV too high. So a change in the barrier for electrons between insulators was no better than predicting none.", "caveats": ["By our own rule, a cell is partly crystallised if its cations' strongest Bragg peak is over half a perfect crystal's. Glassy ones have 0.15 to 0.4 of it, and some lie between.", "The hybrid's gaps of these glasses can miss those of real films by about 2 eV either way. Silica's is 9.9 eV against a measured 8.9 (Afanas'ev and Stesmans, 2000), and MgO's barriers on GaN are 2.3 eV for holes and 0.1 for electrons, against a measured 1.2 and 2.8 (Supardan and colleagues, 2019)."], "against_photoemission": "This very pair wasn't compared. In the check's SiO₂ on GaN, the barrier for holes is within 0.1 eV of the median of 2 series of measurements (whose values span 1.2 eV). This design may miss by another amount.", "quench_ps": 13.8, "partly_crystallised": false, "strongest_bragg_peak_of_the_cations": 0.177, "barriers_ev": {"electrons": 2.185, "holes": 3.551}, "r2scan_gap_at_one_k_point_ev": 1.476, "largest_force_left_ev_angstrom": 0.118, "structure_from_learned_potential": {"lattice_angstrom": [[9.567, 5.524, 0.0], [-9.567, 5.524, 0.0], [0.0, 0.0, 47.815]], "sites_fractional": [["Ga", 0.9878, 0.5076, 0.5899], ["Ga", 0.147, 0.8117, 0.5861], ["Ga", 0.9978, 0.9969, 0.5872], ["Ga", 0.1767, 0.3339, 0.5889], ["Ga", 0.3356, 0.6632, 0.5843], ["Ga", 0.3228, 0.1514, 0.5868], ["Ga", 0.5096, 0.49, 0.5867], ["Ga", 0.6733, 0.8355, 0.5807], ["Ga", 0.4968, 0.9964, 0.5843], ["Ga", 0.673, 0.3442, 0.5882], ["Ga", 0.8541, 0.6702, 0.587], ["Ga", 0.8293, 0.1685, 0.5903], ["N", 0.1683, 0.657, 0.5723], ["N", 0.3251, 0.983, 0.5733], ["N", 0.1629, 0.163, 0.5739], ["N", 0.3441, 0.4987, 0.5739], ["N", 0.5055, 0.8352, 0.5729], ["N", 0.4913, 0.3163, 0.5731], ["N", 0.6751, 0.6676, 0.5753], ["N", 0.8355, 0.0059, 0.5734], ["N", 0.6627, 0.1677, 0.5753], ["N", 0.8267, 0.4986, 0.5704], ["N", 0.0014, 0.8413, 0.5707], ["N", 0.004, 0.335, 0.5777], ["Ga", 0.1654, 0.665, 0.5324], ["Ga", 0.3313, 0.9975, 0.5324], ["Ga", 0.1659, 0.166, 0.533], ["Ga", 0.3343, 0.4987, 0.5328], ["Ga", 0.4996, 0.8336, 0.5313], ["Ga", 0.4992, 0.3303, 0.5327], ["Ga", 0.6684, 0.6651, 0.5326], ["Ga", 0.8361, 0.0031, 0.5323], ["Ga", 0.6674, 0.1684, 0.5333], ["Ga", 0.8331, 0.4998, 0.5315], ["Ga", 0.0, 0.8343, 0.5315], ["Ga", 0.0012, 0.3347, 0.5349], ["N", 0.0, 0.5, 0.5191], ["N", 0.1667, 0.8333, 0.5191], ["N", 0.0, 0.0, 0.5191], ["N", 0.1667, 0.3333, 0.5191], ["N", 0.3333, 0.6667, 0.5191], ["N", 0.3333, 0.1667, 0.5191], ["N", 0.5, 0.5, 0.5191], ["N", 0.6667, 0.8333, 0.5191], ["N", 0.5, 0.0, 0.5191], ["N", 0.6667, 0.3333, 0.5191], ["N", 0.8333, 0.6667, 0.5191], ["N", 0.8333, 0.1667, 0.5191], ["Ga", 0.0, 0.5, 0.4782], ["Ga", 0.1667, 0.8333, 0.4782], ["Ga", 0.0, 0.0, 0.4782], ["Ga", 0.1667, 0.3333, 0.4782], ["Ga", 0.3333, 0.6667, 0.4782], ["Ga", 0.3333, 0.1667, 0.4782], ["Ga", 0.5, 0.5, 0.4782], ["Ga", 0.6667, 0.8333, 0.4782], ["Ga", 0.5, 0.0, 0.4782], ["Ga", 0.6667, 0.3333, 0.4782], ["Ga", 0.8333, 0.6667, 0.4782], ["Ga", 0.8333, 0.1667, 0.4782], ["N", 0.1667, 0.6667, 0.4648], ["N", 0.3333, 1.0, 0.4648], ["N", 0.1667, 0.1667, 0.4648], ["N", 0.3333, 0.5, 0.4648], ["N", 0.5, 0.8333, 0.4648], ["N", 0.5, 0.3333, 0.4648], ["N", 0.6667, 0.6667, 0.4648], ["N", 0.8333, 1.0, 0.4648], ["N", 0.6667, 0.1667, 0.4648], ["N", 0.8333, 0.5, 0.4648], ["N", 0.0, 0.8333, 0.4648], ["N", 1.0, 0.3333, 0.4648], ["Ga", 0.1667, 0.6667, 0.4238], ["Ga", 0.3333, 1.0, 0.4238], ["Ga", 0.1667, 0.1667, 0.4238], ["Ga", 0.3333, 0.5, 0.4238], ["Ga", 0.5, 0.8333, 0.4238], ["Ga", 0.5, 0.3333, 0.4238], ["Ga", 0.6667, 0.6667, 0.4238], ["Ga", 0.8333, 1.0, 0.4238], ["Ga", 0.6667, 0.1667, 0.4238], ["Ga", 0.8333, 0.5, 0.4238], ["Ga", 0.0, 0.8333, 0.4238], ["Ga", 1.0, 0.3333, 0.4238], ["N", 0.0, 0.5, 0.4105], ["N", 0.1667, 0.8333, 0.4105], ["N", 0.0, 0.0, 0.4105], ["N", 0.1667, 0.3333, 0.4105], ["N", 0.3333, 0.6667, 0.4105], ["N", 0.3333, 0.1667, 0.4105], ["N", 0.5, 0.5, 0.4105], ["N", 0.6667, 0.8333, 0.4105], ["N", 0.5, 0.0, 0.4105], ["N", 0.6667, 0.3333, 0.4105], ["N", 0.8333, 0.6667, 0.4105], ["N", 0.8333, 0.1667, 0.4105], ["Ga", 0.0, 0.5, 0.3695], ["Ga", 0.1667, 0.8333, 0.3695], ["Ga", 0.0, 0.0, 0.3695], ["Ga", 0.1667, 0.3333, 0.3695], ["Ga", 0.3333, 0.6667, 0.3695], ["Ga", 0.3333, 0.1667, 0.3695], ["Ga", 0.5, 0.5, 0.3695], ["Ga", 0.6667, 0.8333, 0.3695], ["Ga", 0.5, 0.0, 0.3695], ["Ga", 0.6667, 0.3333, 0.3695], ["Ga", 0.8333, 0.6667, 0.3695], ["Ga", 0.8333, 0.1667, 0.3695], ["N", 0.1667, 0.6667, 0.3561], ["N", 0.3333, 1.0, 0.3561], ["N", 0.1667, 0.1667, 0.3561], ["N", 0.3333, 0.5, 0.3561], ["N", 0.5, 0.8333, 0.3561], ["N", 0.5, 0.3333, 0.3561], ["N", 0.6667, 0.6667, 0.3561], ["N", 0.8333, 1.0, 0.3561], ["N", 0.6667, 0.1667, 0.3561], ["N", 0.8333, 0.5, 0.3561], ["N", 0.0, 0.8333, 0.3561], ["N", 1.0, 0.3333, 0.3561], ["H", 0.3333, 1.0, 0.3348], ["H", 0.1667, 0.1667, 0.3348], ["H", 0.3333, 0.5, 0.3348], ["H", 0.5, 0.8333, 0.3348], ["H", 0.6667, 0.6667, 0.3348], ["H", 0.6667, 0.1667, 0.3348], ["H", 0.8333, 0.5, 0.3348], ["H", 0.0, 0.8333, 0.3348], ["H", 1.0, 0.3333, 0.3348], ["Ga", 0.0041, 0.5039, 0.9971], ["Ga", 0.1618, 0.8334, 0.9961], ["Ga", 0.0021, 0.0066, 0.9997], ["Ga", 0.1687, 0.3356, 0.9997], ["Ga", 0.3306, 0.6741, 0.9975], ["Ga", 0.3361, 0.1714, 0.9992], ["Ga", 0.5098, 0.5032, 0.0006], ["Ga", 0.6684, 0.8369, 1.0], ["Ga", 0.5016, 0.0035, 0.0054], ["Ga", 0.6648, 0.3345, 0.9988], ["Ga", 0.8348, 0.6729, 0.0013], ["Ga", 0.8406, 0.1722, 0.0004], ["N", 0.1648, 0.6719, 0.013], ["N", 0.3307, 0.9988, 0.0119], ["N", 0.17, 0.1693, 0.0137], ["N", 0.3399, 0.5078, 0.011], ["N", 0.4991, 0.8348, 0.0132], ["N", 0.501, 0.3328, 0.0146], ["N", 0.6698, 0.6731, 0.0147], ["N", 0.8338, 0.0027, 0.0135], ["N", 0.6691, 0.1678, 0.0144], ["N", 0.835, 0.5028, 0.0116], ["N", 0.0019, 0.8383, 0.0134], ["N", 0.0048, 0.3403, 0.0136], ["Ga", 0.1658, 0.6675, 0.0532], ["Ga", 0.3307, 0.9991, 0.0538], ["Ga", 0.1672, 0.167, 0.054], ["Ga", 0.3344, 0.5014, 0.053], ["Ga", 0.4994, 0.8318, 0.0544], ["Ga", 0.5003, 0.3328, 0.0544], ["Ga", 0.6673, 0.6674, 0.0547], ["Ga", 0.8336, 0.0002, 0.054], ["Ga", 0.6682, 0.168, 0.0548], ["Ga", 0.8343, 0.5002, 0.0531], ["Ga", 0.001, 0.8342, 0.0538], ["Ga", 0.0011, 0.3352, 0.0539], ["N", 0.0, 0.5, 0.0677], ["N", 0.1667, 0.8333, 0.0677], ["N", 0.0, 0.0, 0.0677], ["N", 0.1667, 0.3333, 0.0677], ["N", 0.3333, 0.6667, 0.0677], ["N", 0.3333, 0.1667, 0.0677], ["N", 0.5, 0.5, 0.0677], ["N", 0.6667, 0.8333, 0.0677], ["N", 0.5, 0.0, 0.0677], ["N", 0.6667, 0.3333, 0.0677], ["N", 0.8333, 0.6667, 0.0677], ["N", 0.8333, 0.1667, 0.0677], ["Ga", 0.0, 0.5, 0.1086], ["Ga", 0.1667, 0.8333, 0.1086], ["Ga", 0.0, 0.0, 0.1086], ["Ga", 0.1667, 0.3333, 0.1086], ["Ga", 0.3333, 0.6667, 0.1086], ["Ga", 0.3333, 0.1667, 0.1086], ["Ga", 0.5, 0.5, 0.1086], ["Ga", 0.6667, 0.8333, 0.1086], ["Ga", 0.5, 0.0, 0.1086], ["Ga", 0.6667, 0.3333, 0.1086], ["Ga", 0.8333, 0.6667, 0.1086], ["Ga", 0.8333, 0.1667, 0.1086], ["N", 0.1667, 0.6667, 0.122], ["N", 0.3333, 1.0, 0.122], ["N", 0.1667, 0.1667, 0.122], ["N", 0.3333, 0.5, 0.122], ["N", 0.5, 0.8333, 0.122], ["N", 0.5, 0.3333, 0.122], ["N", 0.6667, 0.6667, 0.122], ["N", 0.8333, 1.0, 0.122], ["N", 0.6667, 0.1667, 0.122], ["N", 0.8333, 0.5, 0.122], ["N", 0.0, 0.8333, 0.122], ["N", 1.0, 0.3333, 0.122], ["Ga", 0.1667, 0.6667, 0.163], ["Ga", 0.3333, 1.0, 0.163], ["Ga", 0.1667, 0.1667, 0.163], ["Ga", 0.3333, 0.5, 0.163], ["Ga", 0.5, 0.8333, 0.163], ["Ga", 0.5, 0.3333, 0.163], ["Ga", 0.6667, 0.6667, 0.163], ["Ga", 0.8333, 1.0, 0.163], ["Ga", 0.6667, 0.1667, 0.163], ["Ga", 0.8333, 0.5, 0.163], ["Ga", 0.0, 0.8333, 0.163], ["Ga", 1.0, 0.3333, 0.163], ["N", 0.0, 0.5, 0.1763], ["N", 0.1667, 0.8333, 0.1763], ["N", 0.0, 0.0, 0.1763], ["N", 0.1667, 0.3333, 0.1763], ["N", 0.3333, 0.6667, 0.1763], ["N", 0.3333, 0.1667, 0.1763], ["N", 0.5, 0.5, 0.1763], ["N", 0.6667, 0.8333, 0.1763], ["N", 0.5, 0.0, 0.1763], ["N", 0.6667, 0.3333, 0.1763], ["N", 0.8333, 0.6667, 0.1763], ["N", 0.8333, 0.1667, 0.1763], ["Ga", 0.0, 0.5, 0.2173], ["Ga", 0.1667, 0.8333, 0.2173], ["Ga", 0.0, 0.0, 0.2173], ["Ga", 0.1667, 0.3333, 0.2173], ["Ga", 0.3333, 0.6667, 0.2173], ["Ga", 0.3333, 0.1667, 0.2173], ["Ga", 0.5, 0.5, 0.2173], ["Ga", 0.6667, 0.8333, 0.2173], ["Ga", 0.5, 0.0, 0.2173], ["Ga", 0.6667, 0.3333, 0.2173], ["Ga", 0.8333, 0.6667, 0.2173], ["Ga", 0.8333, 0.1667, 0.2173], ["N", 0.1667, 0.6667, 0.2307], ["N", 0.3333, 1.0, 0.2307], ["N", 0.1667, 0.1667, 0.2307], ["N", 0.3333, 0.5, 0.2307], ["N", 0.5, 0.8333, 0.2307], ["N", 0.5, 0.3333, 0.2307], ["N", 0.6667, 0.6667, 0.2307], ["N", 0.8333, 1.0, 0.2307], ["N", 0.6667, 0.1667, 0.2307], ["N", 0.8333, 0.5, 0.2307], ["N", 0.0, 0.8333, 0.2307], ["N", 1.0, 0.3333, 0.2307], ["H", 0.3333, 1.0, 0.252], ["H", 0.1667, 0.1667, 0.252], ["H", 0.3333, 0.5, 0.252], ["H", 0.5, 0.8333, 0.252], ["H", 0.6667, 0.6667, 0.252], ["H", 0.6667, 0.1667, 0.252], ["H", 0.8333, 0.5, 0.252], ["H", 0.0, 0.8333, 0.252], ["H", 1.0, 0.3333, 0.252], ["O", 0.6671, 0.6905, 0.812], ["Si", 0.3972, 0.0743, 0.6439], ["Si", 0.5922, 0.3976, 0.647], ["O", 0.3555, 0.6855, 0.6215], ["Si", 0.1646, 0.5685, 0.676], ["Si", 0.737, 0.2022, 0.9465], ["O", 0.627, 0.1415, 0.7402], ["O", 0.5468, 0.6555, 0.7592], ["O", 0.5424, 0.7856, 0.8418], ["Ge", 0.993, 0.8682, 0.9453], ["Si", 0.0927, 0.1956, 0.8769], ["O", 0.2485, 0.7544, 0.8005], ["O", 0.8384, 0.7118, 0.9612], ["O", 0.9555, 0.1152, 0.659], ["O", 0.9468, 0.8642, 0.9093], ["O", 0.9081, 0.3407, 0.8548], ["O", 0.3605, 0.9752, 0.7709], ["O", 0.2345, 0.4738, 0.668], ["O", 0.3022, 0.7113, 0.9614], ["Si", 0.2974, 0.02, 0.8924], ["Si", 0.3875, 0.2393, 0.932], ["O", 0.782, 0.8176, 0.8617], ["Si", 0.4627, 0.8647, 0.8534], ["Si", 0.9443, 0.9618, 0.6556], ["O", 0.3715, 0.1767, 0.9624], ["O", 0.7192, 0.1571, 0.8157], ["O", 0.8422, 0.3856, 0.6177], ["O", 0.74, 0.9118, 0.9119], ["O", 0.7863, 0.9603, 0.8149], ["O", 0.6313, 0.803, 0.9632], ["Si", 0.9525, 0.7108, 0.7662], ["O", 0.6066, 0.9074, 0.7671], ["O", 0.1627, 0.1198, 0.8588], ["O", 0.9902, 0.6442, 0.7927], ["Si", 0.6188, 0.7825, 0.9304], ["O", 0.4541, 0.9507, 0.8257], ["Si", 0.5566, 0.7854, 0.7422], ["O", 0.3035, 0.758, 0.8644], ["O", 0.8545, 0.188, 0.9627], ["O", 0.0324, 0.525, 0.9593], ["Si", 0.3995, 0.79, 0.6471], ["O", 0.5373, 0.2292, 0.6417], ["O", 0.0644, 0.884, 0.7663], ["O", 0.7696, 0.5134, 0.9269], ["Ge", 0.7067, 0.3026, 0.8065], ["O", 0.165, 0.8805, 0.8795], ["O", 0.9853, 0.227, 0.8142], ["Si", 0.2887, 0.1275, 0.8412], ["O", 0.4801, 0.7746, 0.9169], ["O", 0.4373, 0.9509, 0.6348], ["O", 0.8355, 0.2756, 0.6667], ["O", 0.3564, 0.2717, 0.823], ["O", 0.3352, 0.0471, 0.6751], ["O", 0.4798, 0.4298, 0.6618], ["O", 0.1564, 0.3071, 0.963], ["Si", 0.2126, 0.0701, 0.6887], ["Si", 0.7893, 0.2399, 0.7528], ["O", 0.6428, 0.8023, 0.7137], ["Si", 0.3245, 0.9181, 0.8066], ["O", 0.1199, 0.5313, 0.7664], ["O", 0.1386, 0.3359, 0.858], ["O", 0.3671, 0.3741, 0.9294], ["Ge", 0.2953, 0.3622, 0.6583], ["Si", 0.4332, 0.2909, 0.7932], ["O", 0.2701, 0.7327, 0.6685], ["O", 0.7786, 0.4568, 0.825], ["O", 0.2643, 0.1165, 0.9122], ["Ge", 0.0254, 0.5143, 0.7359], ["O", 0.9323, 0.0697, 0.877], ["O", 0.5359, 0.4505, 0.784], ["O", 0.0623, 0.9592, 0.6756], ["Si", 0.0373, 0.3534, 0.8368], ["O", 0.6088, 0.0419, 0.9409], ["Si", 0.7, 0.5859, 0.9443], ["O", 0.1424, 0.5574, 0.7092], ["Si", 0.8619, 0.4164, 0.6514], ["Ge", 0.5191, 0.9472, 0.9118], ["O", 0.8389, 0.1437, 0.7694], ["Si", 0.6968, 0.3673, 0.9104], ["Si", 0.8305, 0.1145, 0.8036], ["O", 0.2597, 0.3279, 0.6228], ["O", 0.2178, 0.5031, 0.9254], ["Si", 0.8536, 0.9139, 0.8904], ["O", 0.3718, 0.9611, 0.9124], ["O", 0.7064, 0.0212, 0.6803], ["O", 0.5929, 0.4918, 0.9679], ["O", 0.3853, 0.1091, 0.8643], ["O", 0.7597, 0.089, 0.6249], ["O", 0.2244, 0.0403, 0.7217], ["O", 0.5268, 0.7828, 0.6622], ["Si", 0.112, 0.6027, 0.7956], ["O", 0.5309, 0.2769, 0.9155], ["O", 0.8969, 0.3393, 0.7287], ["Si", 0.2132, 0.3595, 0.9324], ["O", 0.4307, 0.8204, 0.7313], ["O", 0.6243, 0.4679, 0.6156], ["O", 0.1464, 0.6769, 0.9126], ["O", 0.6346, 0.6486, 0.9223], ["O", 0.5298, 0.2201, 0.7974], ["O", 0.1049, 0.5013, 0.8201], ["Si", 0.6649, 0.8585, 0.6816], ["Si", 0.8142, 0.128, 0.6569], ["O", 0.9558, 0.932, 0.6232], ["O", 0.2374, 0.2251, 0.6826], ["O", 0.775, 0.2779, 0.9157], ["O", 0.7911, 0.6733, 0.7676], ["O", 0.9895, 0.004, 0.9617], ["O", 0.7894, 0.3558, 0.7737], ["O", 0.0216, 0.529, 0.6593], ["O", 0.6791, 0.289, 0.9633], ["O", 0.7897, 0.8433, 0.6672], ["O", 0.1212, 0.2466, 0.9084], ["Ge", 0.2259, 0.0265, 0.7574], ["O", 0.0018, 0.6752, 0.6099], ["Si", 0.1589, 0.7303, 0.8811], ["Si", 0.6982, 0.8173, 0.8337], ["Si", 0.6373, 0.6195, 0.7816], ["O", 0.7447, 0.4569, 0.6617], ["O", 0.019, 0.6285, 0.8626], ["O", 0.9735, 0.6414, 0.7377], ["Si", 0.1739, 0.6072, 0.9408], ["Ge", 0.8647, 0.4715, 0.8575], ["O", 0.7196, 0.4154, 0.8778], ["Ge", 0.5068, 0.9752, 0.7521], ["O", 0.3106, 0.1978, 0.7696], ["O", 0.2865, 0.0746, 0.6223], ["O", 0.5642, 0.98, 0.876], ["O", 0.2455, 0.0002, 0.817], ["O", 0.1267, 0.8435, 0.9579]]}, "structure_after_r2scan": {"lattice_angstrom": [[9.567, 5.524, 0.0], [-9.567, 5.524, 0.0], [0.0, 0.0, 47.815]], "sites_fractional": [["Ga", 0.988, 0.5072, 0.5899], ["Ga", 0.1456, 0.8114, 0.5865], ["Ga", 0.9966, 0.9967, 0.5874], ["Ga", 0.178, 0.3347, 0.5892], ["Ga", 0.3366, 0.6644, 0.5853], ["Ga", 0.3248, 0.1531, 0.5872], ["Ga", 0.5093, 0.4902, 0.587], ["Ga", 0.6728, 0.836, 0.5813], ["Ga", 0.497, 0.9972, 0.5844], ["Ga", 0.6727, 0.3454, 0.5879], ["Ga", 0.8531, 0.6701, 0.5872], ["Ga", 0.8303, 0.1698, 0.5907], ["N", 0.1691, 0.6578, 0.5729], ["N", 0.3243, 0.9835, 0.574], ["N", 0.164, 0.1633, 0.5745], ["N", 0.3445, 0.5002, 0.5741], ["N", 0.5053, 0.8359, 0.5729], ["N", 0.4919, 0.3179, 0.5729], ["N", 0.6744, 0.6677, 0.5756], ["N", 0.835, 0.0064, 0.5736], ["N", 0.6635, 0.1687, 0.5755], ["N", 0.828, 0.4995, 0.5704], ["N", 0.0008, 0.8414, 0.5707], ["N", 0.0052, 0.3351, 0.5776], ["Ga", 0.1657, 0.6649, 0.5326], ["Ga", 0.3309, 0.9975, 0.5327], ["Ga", 0.1661, 0.1663, 0.5333], ["Ga", 0.3343, 0.4991, 0.5329], ["Ga", 0.4995, 0.8336, 0.5314], ["Ga", 0.4991, 0.3305, 0.5325], ["Ga", 0.6684, 0.6652, 0.5327], ["Ga", 0.836, 0.0031, 0.5324], ["Ga", 0.6676, 0.1686, 0.5333], ["Ga", 0.8333, 0.4999, 0.5314], ["Ga", 0.0, 0.8344, 0.5315], ["Ga", 0.0016, 0.3346, 0.5349], ["N", 0.0, 0.5, 0.5191], ["N", 0.1667, 0.8333, 0.5191], ["N", 0.0, 0.0, 0.5191], ["N", 0.1667, 0.3333, 0.5191], ["N", 0.3333, 0.6667, 0.5191], ["N", 0.3333, 0.1667, 0.5191], ["N", 0.5, 0.5, 0.5191], ["N", 0.6667, 0.8333, 0.5191], ["N", 0.5, 0.0, 0.5191], ["N", 0.6667, 0.3333, 0.5191], ["N", 0.8333, 0.6667, 0.5191], ["N", 0.8333, 0.1667, 0.5191], ["Ga", 0.0, 0.5, 0.4782], ["Ga", 0.1667, 0.8333, 0.4782], ["Ga", 0.0, 0.0, 0.4782], ["Ga", 0.1667, 0.3333, 0.4782], ["Ga", 0.3333, 0.6667, 0.4782], ["Ga", 0.3333, 0.1667, 0.4782], ["Ga", 0.5, 0.5, 0.4782], ["Ga", 0.6667, 0.8333, 0.4782], ["Ga", 0.5, 0.0, 0.4782], ["Ga", 0.6667, 0.3333, 0.4782], ["Ga", 0.8333, 0.6667, 0.4782], ["Ga", 0.8333, 0.1667, 0.4782], ["N", 0.1667, 0.6667, 0.4648], ["N", 0.3333, 1.0, 0.4648], ["N", 0.1667, 0.1667, 0.4648], ["N", 0.3333, 0.5, 0.4648], ["N", 0.5, 0.8333, 0.4648], ["N", 0.5, 0.3333, 0.4648], ["N", 0.6667, 0.6667, 0.4648], ["N", 0.8333, 1.0, 0.4648], ["N", 0.6667, 0.1667, 0.4648], ["N", 0.8333, 0.5, 0.4648], ["N", 0.0, 0.8333, 0.4648], ["N", 1.0, 0.3333, 0.4648], ["Ga", 0.1667, 0.6667, 0.4238], ["Ga", 0.3333, 1.0, 0.4238], ["Ga", 0.1667, 0.1667, 0.4238], ["Ga", 0.3333, 0.5, 0.4238], ["Ga", 0.5, 0.8333, 0.4238], ["Ga", 0.5, 0.3333, 0.4238], ["Ga", 0.6667, 0.6667, 0.4238], ["Ga", 0.8333, 1.0, 0.4238], ["Ga", 0.6667, 0.1667, 0.4238], ["Ga", 0.8333, 0.5, 0.4238], ["Ga", 0.0, 0.8333, 0.4238], ["Ga", 1.0, 0.3333, 0.4238], ["N", 0.0, 0.5, 0.4105], ["N", 0.1667, 0.8333, 0.4105], ["N", 0.0, 0.0, 0.4105], ["N", 0.1667, 0.3333, 0.4105], ["N", 0.3333, 0.6667, 0.4105], ["N", 0.3333, 0.1667, 0.4105], ["N", 0.5, 0.5, 0.4105], ["N", 0.6667, 0.8333, 0.4105], ["N", 0.5, 0.0, 0.4105], ["N", 0.6667, 0.3333, 0.4105], ["N", 0.8333, 0.6667, 0.4105], ["N", 0.8333, 0.1667, 0.4105], ["Ga", 0.0, 0.5, 0.3695], ["Ga", 0.1667, 0.8333, 0.3695], ["Ga", 0.0, 0.0, 0.3695], ["Ga", 0.1667, 0.3333, 0.3695], ["Ga", 0.3333, 0.6667, 0.3695], ["Ga", 0.3333, 0.1667, 0.3695], ["Ga", 0.5, 0.5, 0.3695], ["Ga", 0.6667, 0.8333, 0.3695], ["Ga", 0.5, 0.0, 0.3695], ["Ga", 0.6667, 0.3333, 0.3695], ["Ga", 0.8333, 0.6667, 0.3695], ["Ga", 0.8333, 0.1667, 0.3695], ["N", 0.1667, 0.6667, 0.3561], ["N", 0.3333, 1.0, 0.3561], ["N", 0.1667, 0.1667, 0.3561], ["N", 0.3333, 0.5, 0.3561], ["N", 0.5, 0.8333, 0.3561], ["N", 0.5, 0.3333, 0.3561], ["N", 0.6667, 0.6667, 0.3561], ["N", 0.8333, 1.0, 0.3561], ["N", 0.6667, 0.1667, 0.3561], ["N", 0.8333, 0.5, 0.3561], ["N", 0.0, 0.8333, 0.3561], ["N", 1.0, 0.3333, 0.3561], ["H", 0.3333, 1.0, 0.3348], ["H", 0.1667, 0.1667, 0.3348], ["H", 0.3333, 0.5, 0.3348], ["H", 0.5, 0.8333, 0.3348], ["H", 0.6667, 0.6667, 0.3348], ["H", 0.6667, 0.1667, 0.3348], ["H", 0.8333, 0.5, 0.3348], ["H", 0.0, 0.8333, 0.3348], ["H", 1.0, 0.3333, 0.3348], ["Ga", 0.0002, 0.5012, 0.9976], ["Ga", 0.1576, 0.8312, 0.9963], ["Ga", 0.9984, 0.0038, 0.9999], ["Ga", 0.1646, 0.3325, 0.9998], ["Ga", 0.3259, 0.6707, 0.9975], ["Ga", 0.3325, 0.1689, 0.9997], ["Ga", 0.5049, 0.5003, 0.0009], ["Ga", 0.6643, 0.8338, 0.0002], ["Ga", 0.4984, 0.0011, 0.0051], ["Ga", 0.6616, 0.3306, 0.9996], ["Ga", 0.8311, 0.6701, 0.0013], ["Ga", 0.8362, 0.1692, 0.0003], ["N", 0.1613, 0.6698, 0.013], ["N", 0.3275, 0.9965, 0.0119], ["N", 0.1663, 0.1669, 0.0137], ["N", 0.3354, 0.5048, 0.0111], ["N", 0.4951, 0.832, 0.013], ["N", 0.498, 0.3305, 0.0146], ["N", 0.6666, 0.6703, 0.0146], ["N", 0.8304, 0.0003, 0.0134], ["N", 0.6662, 0.1652, 0.0147], ["N", 0.8313, 0.5004, 0.0117], ["N", 0.9981, 0.8355, 0.0134], ["N", 0.0007, 0.3372, 0.0136], ["Ga", 0.1654, 0.6673, 0.0533], ["Ga", 0.3305, 0.9989, 0.0538], ["Ga", 0.1666, 0.1668, 0.0541], ["Ga", 0.3336, 0.501, 0.0531], ["Ga", 0.499, 0.8317, 0.0543], ["Ga", 0.4999, 0.3327, 0.0545], ["Ga", 0.667, 0.6672, 0.0547], ["Ga", 0.8332, 0.0001, 0.054], ["Ga", 0.6678, 0.1673, 0.055], ["Ga", 0.8339, 0.5, 0.0533], ["Ga", 0.0004, 0.8339, 0.0539], ["Ga", 0.0005, 0.3347, 0.0539], ["N", 0.0, 0.5, 0.0677], ["N", 0.1667, 0.8333, 0.0677], ["N", 0.0, 0.0, 0.0677], ["N", 0.1667, 0.3333, 0.0677], ["N", 0.3333, 0.6667, 0.0677], ["N", 0.3333, 0.1667, 0.0677], ["N", 0.5, 0.5, 0.0677], ["N", 0.6667, 0.8333, 0.0677], ["N", 0.5, 0.0, 0.0677], ["N", 0.6667, 0.3333, 0.0677], ["N", 0.8333, 0.6667, 0.0677], ["N", 0.8333, 0.1667, 0.0677], ["Ga", 0.0, 0.5, 0.1086], ["Ga", 0.1667, 0.8333, 0.1086], ["Ga", 0.0, 0.0, 0.1086], ["Ga", 0.1667, 0.3333, 0.1086], ["Ga", 0.3333, 0.6667, 0.1086], ["Ga", 0.3333, 0.1667, 0.1086], ["Ga", 0.5, 0.5, 0.1086], ["Ga", 0.6667, 0.8333, 0.1086], ["Ga", 0.5, 0.0, 0.1086], ["Ga", 0.6667, 0.3333, 0.1086], ["Ga", 0.8333, 0.6667, 0.1086], ["Ga", 0.8333, 0.1667, 0.1086], ["N", 0.1667, 0.6667, 0.122], ["N", 0.3333, 1.0, 0.122], ["N", 0.1667, 0.1667, 0.122], ["N", 0.3333, 0.5, 0.122], ["N", 0.5, 0.8333, 0.122], ["N", 0.5, 0.3333, 0.122], ["N", 0.6667, 0.6667, 0.122], ["N", 0.8333, 1.0, 0.122], ["N", 0.6667, 0.1667, 0.122], ["N", 0.8333, 0.5, 0.122], ["N", 0.0, 0.8333, 0.122], ["N", 1.0, 0.3333, 0.122], ["Ga", 0.1667, 0.6667, 0.163], ["Ga", 0.3333, 1.0, 0.163], ["Ga", 0.1667, 0.1667, 0.163], ["Ga", 0.3333, 0.5, 0.163], ["Ga", 0.5, 0.8333, 0.163], ["Ga", 0.5, 0.3333, 0.163], ["Ga", 0.6667, 0.6667, 0.163], ["Ga", 0.8333, 1.0, 0.163], ["Ga", 0.6667, 0.1667, 0.163], ["Ga", 0.8333, 0.5, 0.163], ["Ga", 0.0, 0.8333, 0.163], ["Ga", 1.0, 0.3333, 0.163], ["N", 0.0, 0.5, 0.1763], ["N", 0.1667, 0.8333, 0.1763], ["N", 0.0, 0.0, 0.1763], ["N", 0.1667, 0.3333, 0.1763], ["N", 0.3333, 0.6667, 0.1763], ["N", 0.3333, 0.1667, 0.1763], ["N", 0.5, 0.5, 0.1763], ["N", 0.6667, 0.8333, 0.1763], ["N", 0.5, 0.0, 0.1763], ["N", 0.6667, 0.3333, 0.1763], ["N", 0.8333, 0.6667, 0.1763], ["N", 0.8333, 0.1667, 0.1763], ["Ga", 0.0, 0.5, 0.2173], ["Ga", 0.1667, 0.8333, 0.2173], ["Ga", 0.0, 0.0, 0.2173], ["Ga", 0.1667, 0.3333, 0.2173], ["Ga", 0.3333, 0.6667, 0.2173], ["Ga", 0.3333, 0.1667, 0.2173], ["Ga", 0.5, 0.5, 0.2173], ["Ga", 0.6667, 0.8333, 0.2173], ["Ga", 0.5, 0.0, 0.2173], ["Ga", 0.6667, 0.3333, 0.2173], ["Ga", 0.8333, 0.6667, 0.2173], ["Ga", 0.8333, 0.1667, 0.2173], ["N", 0.1667, 0.6667, 0.2307], ["N", 0.3333, 1.0, 0.2307], ["N", 0.1667, 0.1667, 0.2307], ["N", 0.3333, 0.5, 0.2307], ["N", 0.5, 0.8333, 0.2307], ["N", 0.5, 0.3333, 0.2307], ["N", 0.6667, 0.6667, 0.2307], ["N", 0.8333, 1.0, 0.2307], ["N", 0.6667, 0.1667, 0.2307], ["N", 0.8333, 0.5, 0.2307], ["N", 0.0, 0.8333, 0.2307], ["N", 1.0, 0.3333, 0.2307], ["H", 0.3333, 1.0, 0.252], ["H", 0.1667, 0.1667, 0.252], ["H", 0.3333, 0.5, 0.252], ["H", 0.5, 0.8333, 0.252], ["H", 0.6667, 0.6667, 0.252], ["H", 0.6667, 0.1667, 0.252], ["H", 0.8333, 0.5, 0.252], ["H", 0.0, 0.8333, 0.252], ["H", 1.0, 0.3333, 0.252], ["O", 0.648, 0.6772, 0.8124], ["Si", 0.4082, 0.0817, 0.6451], ["Si", 0.6025, 0.4007, 0.6475], ["O", 0.3688, 0.6933, 0.6223], ["Si", 0.1713, 0.571, 0.6759], ["Si", 0.7221, 0.1939, 0.9467], ["O", 0.6159, 0.1351, 0.7407], ["O", 0.5357, 0.6533, 0.759], ["O", 0.5268, 0.7778, 0.842], ["Ge", 0.9833, 0.8608, 0.9452], ["Si", 0.0753, 0.1862, 0.8767], ["O", 0.2295, 0.743, 0.8009], ["O", 0.8288, 0.703, 0.9609], ["O", 0.9637, 0.1219, 0.6601], ["O", 0.9324, 0.8562, 0.9093], ["O", 0.8829, 0.3238, 0.8532], ["O", 0.3426, 0.9642, 0.7712], ["O", 0.2503, 0.4814, 0.6711], ["O", 0.2914, 0.6992, 0.9612], ["Si", 0.2767, 0.003, 0.8929], ["Si", 0.369, 0.2255, 0.9317], ["O", 0.7633, 0.8053, 0.8622], ["Si", 0.4453, 0.8545, 0.8537], ["Si", 0.9491, 0.9672, 0.6562], ["O", 0.3548, 0.1689, 0.9625], ["O", 0.6979, 0.1399, 0.8139], ["O", 0.8465, 0.3864, 0.6175], ["O", 0.7289, 0.9089, 0.9121], ["O", 0.771, 0.9469, 0.8149], ["O", 0.6257, 0.8, 0.9634], ["Si", 0.9341, 0.6985, 0.7656], ["O", 0.5848, 0.9001, 0.7694], ["O", 0.1495, 0.115, 0.8585], ["O", 0.9725, 0.6329, 0.7921], ["Si", 0.6096, 0.7784, 0.9306], ["O", 0.4361, 0.9406, 0.826], ["Si", 0.5494, 0.787, 0.7431], ["O", 0.2855, 0.7457, 0.8642], ["O", 0.8397, 0.1784, 0.9626], ["O", 0.0217, 0.5148, 0.9597], ["Si", 0.4079, 0.7961, 0.6482], ["O", 0.5527, 0.2327, 0.6441], ["O", 0.0475, 0.8718, 0.7651], ["O", 0.7503, 0.5006, 0.9269], ["Ge", 0.693, 0.2908, 0.8056], ["O", 0.1443, 0.8646, 0.8797], ["O", 0.9659, 0.2119, 0.8139], ["Si", 0.2741, 0.1164, 0.8417], ["O", 0.4687, 0.7671, 0.9175], ["O", 0.4424, 0.9551, 0.6361], ["O", 0.8499, 0.2864, 0.6672], ["O", 0.3527, 0.2611, 0.8239], ["O", 0.3434, 0.052, 0.6762], ["O", 0.4876, 0.4299, 0.6623], ["O", 0.1473, 0.3019, 0.963], ["Si", 0.2179, 0.0727, 0.6888], ["Si", 0.78, 0.2299, 0.7524], ["O", 0.6497, 0.8189, 0.7161], ["Si", 0.3058, 0.906, 0.8071], ["O", 0.1092, 0.5278, 0.7654], ["O", 0.1169, 0.3264, 0.8581], ["O", 0.3505, 0.3607, 0.9278], ["Ge", 0.3033, 0.366, 0.6591], ["Si", 0.4185, 0.2814, 0.793], ["O", 0.2786, 0.736, 0.6697], ["O", 0.7563, 0.4427, 0.8247], ["O", 0.2433, 0.0992, 0.9127], ["Ge", 0.0123, 0.5062, 0.7351], ["O", 0.9165, 0.0583, 0.8761], ["O", 0.5119, 0.4418, 0.7834], ["O", 0.0706, 0.9633, 0.6747], ["Si", 0.0158, 0.3392, 0.836], ["O", 0.5899, 0.0344, 0.9415], ["Si", 0.6874, 0.5798, 0.9442], ["O", 0.1303, 0.5563, 0.7083], ["Si", 0.873, 0.4234, 0.6507], ["Ge", 0.5015, 0.9371, 0.9124], ["O", 0.8259, 0.1289, 0.7684], ["Si", 0.6776, 0.3549, 0.9104], ["Si", 0.812, 0.0986, 0.8028], ["O", 0.2642, 0.3397, 0.6236], ["O", 0.2046, 0.493, 0.9247], ["Si", 0.8387, 0.9044, 0.8904], ["O", 0.3495, 0.9429, 0.9131], ["O", 0.7169, 0.0338, 0.6817], ["O", 0.5762, 0.4876, 0.9672], ["O", 0.3656, 0.0926, 0.865], ["O", 0.7674, 0.0944, 0.6258], ["O", 0.2216, 0.0378, 0.7219], ["O", 0.536, 0.7937, 0.6641], ["Si", 0.0944, 0.5917, 0.7949], ["O", 0.5121, 0.2599, 0.9153], ["O", 0.8879, 0.3293, 0.7284], ["Si", 0.1983, 0.3488, 0.9319], ["O", 0.4247, 0.8198, 0.7308], ["O", 0.6267, 0.4643, 0.6157], ["O", 0.1297, 0.6638, 0.9127], ["O", 0.6266, 0.646, 0.922], ["O", 0.5197, 0.2149, 0.7942], ["O", 0.0824, 0.4861, 0.819], ["Si", 0.6735, 0.8709, 0.6836], ["Si", 0.8233, 0.1365, 0.6576], ["O", 0.954, 0.9352, 0.6236], ["O", 0.245, 0.2294, 0.6836], ["O", 0.7585, 0.2683, 0.9158], ["O", 0.7737, 0.6622, 0.768], ["O", 0.981, 0.9964, 0.9619], ["O", 0.787, 0.3465, 0.7741], ["O", 0.0369, 0.5327, 0.6562], ["O", 0.664, 0.2799, 0.9638], ["O", 0.7985, 0.8531, 0.67], ["O", 0.1025, 0.2344, 0.9084], ["Ge", 0.2096, 0.0163, 0.7574], ["O", 0.0002, 0.6767, 0.6104], ["Si", 0.1406, 0.7153, 0.8812], ["Si", 0.6808, 0.8051, 0.834], ["Si", 0.6195, 0.6098, 0.7817], ["O", 0.7577, 0.4662, 0.6616], ["O", 0.0006, 0.6108, 0.8628], ["O", 0.9521, 0.6265, 0.7373], ["Si", 0.1617, 0.5966, 0.9408], ["Ge", 0.8438, 0.4571, 0.8571], ["O", 0.7001, 0.4026, 0.8778], ["Ge", 0.4917, 0.9707, 0.7526], ["O", 0.288, 0.1842, 0.7711], ["O", 0.3027, 0.0922, 0.6237], ["O", 0.544, 0.9697, 0.8765], ["O", 0.227, 0.9882, 0.8174], ["O", 0.1157, 0.8341, 0.9581]]}, "definitions": "The barrier for holes is the channel's valence edge less the insulator's, and that for electrons is the insulator's conduction edge less the channel's. By our own rule, the glass's valence edge passes over one filled level for every 20 anions, which in oxides usually puts it 0.2 to 0.7 eV under the highest, and with nitrogen can put it further. Its conduction edge passes over up to as many empty levels that are spread over fewer than ten atoms.", "run_times": ["r²SCAN and HSE06 on the channel's crystal (4 atoms): 11 s on 16 vCPUs (Intel Xeon).", "melt, quench and vibrations of the glass with PET-MAD, 6 runs (120 atoms): 2,476 to 2,564 s each on 4 vCPUs (AMD EPYC).", "r²SCAN relaxation of the glass in the DFT code, 5 runs (120 atoms): 98 to 581 s each on 16 vCPUs (AMD EPYC, Intel Xeon).", "levels of the glass in the DFT code, once with HSE06 and twice with dielectric-dependent PBE0, 5 runs (120 atoms): 268 to 457 s each on 16 vCPUs (AMD EPYC, Intel Xeon).", "r²SCAN relaxation of the glass in the DFT code, with no result: 325 s on 16 vCPUs (AMD EPYC).", "melt and quench of the insulator on the channel with PET-MAD, 10 runs (297 atoms): 1,249 to 1,980 s each on 16 vCPUs (AMD EPYC).", "r²SCAN relaxation of the stack in the DFT code, 10 runs (387 atoms): 276 to 650 s each on 16 vCPUs (AMD EPYC, Intel Xeon)."]}